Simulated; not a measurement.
{"formula": "Mg2AgGa2", "space_group": "C2/m", "property": "Bader charges", "method": {"name": "r²SCAN, with Bader's analysis of the density", "program": "our DFT code", "known_error": "In our tests on over 100 crystals, our DFT code's and VASP's mean charges of an element differed by 0.01 e in the median, and by about 0.3 e at most, in perchlorates, where our DFT code's match a calculation with all the electrons."}, "notes": ["Sites are numbered by element in the order of the structure's list, and are given only where an element's atoms differ by 0.05 e or more.", "A Bader charge is not an oxidation state: in a salt it's usually smaller, and in an alloy it also counts how the atoms share the space.", "Our own script averages the atoms' charges, and gives any maximum of the density on a bond between two like atoms of a non-metal or metalloid to those atoms.", "Electrons between the atoms, as in an electride, count as an atom's unless the density has a maximum there."], "structure": {"cell": {"a": 9.895, "b": 4.405, "c": 9.321, "beta": 111.92}, "sites": [["Mg", "4i", 0.0317, 0, 0.3417], ["Mg", "4i", 0.1689, 0, 0.0828], ["Ag", "4i", 0.2745, 0, 0.6544], ["Ga", "4i", 0.3717, 0, 0.3982], ["Ga", "4i", 0.4652, 0, 0.1229]], "relaxed_in": "r²SCAN", "starting_structure": "a calculated one from the Alexandria database"}, "values": {"mean_charges_e": {"Mg": 1.55, "Ag": -0.98, "Ga": -1.06}, "charges_of_unlike_sites_e": {"Ga1": -0.6, "Ga2": -1.52}, "mean_basin_volumes_Å3": {"Mg": 7.1, "Ag": 25.6, "Ga": 27.2}}, "ground_state": {"method": "r²SCAN", "program": "our DFT code", "energy_above_hull_meV_per_atom": 42, "magnetic_order": "none"}, "run_times": {"this_property": ["Our DFT code, r²SCAN single point with Bader charges (10 atoms, 540 k-points): 31 s on 16 vCPUs (Intel Xeon)."]}}